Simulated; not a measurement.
{"formula": "CdInAlTeSe3", "space_group": "P1", "property": "spin–orbit splittings at the band edges", "method": {"name": "r²SCAN with spin–orbit coupling", "program": "dft", "known_error": "In our tests on 11 semiconductors with no atom heavier than tellurium, r²SCAN's split-off energies were typically 5% under the measured ones (in Carrier and Wei, arXiv:cond-mat/0403409), while its gaps are usually too narrow, and its spin splittings have had only one test against measurement (Sakano et al., arXiv:1205.3005)."}, "notes": ["The bands, and so the gap, were made self-consistent with spin–orbit coupling, with no atom moved.", "The remaining notes are on the crystal's structure and ground state.", "The gap in r²SCAN+rVV10 is typically 20 to 30% too narrow, by our tests."], "caution": "Some of these results are doubtful; see the notes after them.", "structure": {"cell": {"a": 5.843, "b": 5.911, "c": 7.055, "alpha": 113.46, "beta": 113.93, "gamma": 90.77}, "sites": [["Cd", "1a", 0, 0, 0], ["In", "1a", 0.2298, 0.7407, 0.4887], ["Al", "1a", 0.4851, 0.5159, 0.0021], ["Te", "1a", 0.6182, 0.1656, 0.7202], ["Se", "1a", 0.1085, 0.5888, 0.7422], ["Se", "1a", 0.4045, 0.3848, 0.2546], ["Se", "1a", 0.8311, 0.879, 0.2533]], "relaxed_in": "r²SCAN+rVV10", "starting_structure": "a calculated one from the Open Quantum Materials Database"}, "values": {"r²SCAN_gap_without_the_coupling_eV": 1.76, "r²SCAN_gap_with_the_coupling_eV": 1.66, "valence_top_at": "Γ", "conduction_bottom_at": "Γ", "valence_spin_splitting_meV": 0, "valence_spin_splitting_coefficient_α_eV_Å": 0.13, "conduction_spin_splitting_meV": 0, "conduction_spin_splitting_coefficient_α_eV_Å": 0.23}, "ground_state": {"method": "r²SCAN+rVV10", "program": "dft", "energy_above_hull_meV_per_atom": 27, "magnetic_order": "none"}, "notes_on_the_results": {"notes": ["Without the coupling, the valence edge at Γ has three levels within 306 meV. With it, the second pair of levels there lies 229 meV lower than the first, and the third 651 meV lower. The closest fit to one threefold level has a split-off energy of 491 meV. That doesn't count as a value, since levels so far apart may be unrelated, and fit by chance.", "Without the coupling, the conduction edge isn't a threefold level that lies clear of the other bands, so it gets no split-off energy.", "Spins at the valence edge: the band's two branches lie within 1 meV of each other. Near Γ they part by 2αk, with a linear coefficient α of 0.13 eV Å roughly along [1 0 0] and next to nothing across it. The spins keep mostly to one axis, roughly along [2 −3 1]. Their component along it makes up 93% of their squared length, with each direction of k weighted by its splitting squared. Rashba's pattern makes up 59% of the spins' squared length, with the same weights.", "Spins at the conduction edge: the band's two branches lie within 1 meV of each other. Near Γ they part by 2αk, with a linear coefficient α of 0.23 eV Å roughly along [1 −2 −3], 0.16 roughly along [3 −2 2], and next to nothing at right angles to both. The spins mix Rashba's pattern with Dresselhaus's. Their component along any one axis makes up at most 67% of their squared length, with each direction of k weighted by its splitting squared. Rashba's pattern makes up 80% of the spins' squared length, with the same weights."]}, "run_times": {"this_property": ["r²SCAN single point (7 atoms, 4×4×4 k-mesh): 23 s on 4 vCPUs (Intel Xeon).", "r²SCAN single point (7 atoms, 240 k-points): 17 s on 16 vCPUs (Intel Xeon).", "r²SCAN single point with band energies (7 atoms, 4×4×4 k-mesh, bands at 196 k-points): 20 s on 16 vCPUs (Intel Xeon).", "r²SCAN single point with band energies (7 atoms, 4×4×4 k-mesh, bands at 7 k-points): 20 s on 4 vCPUs (Intel Xeon).", "r²SCAN+SOC single point with band energies (7 atoms, 4×4×4 k-mesh, with a search for the band edges over many further k-points): 46 s on 16 vCPUs (Intel Xeon).", "Together these used 25 vCPU-minutes."]}}